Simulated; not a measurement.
{"formula": "BaReO4F", "space_group": "C2/m", "property": "spin–orbit splittings at the band edges", "method": {"name": "r²SCAN with spin–orbit coupling", "program": "dft", "known_error": "In our tests on 11 semiconductors with no atom heavier than tellurium, r²SCAN's split-off energies were typically 5% under the measured ones (in Carrier and Wei, arXiv:cond-mat/0403409), while its gaps are usually too narrow, and its spin splittings have had only one test against measurement (Sakano et al., arXiv:1205.3005)."}, "notes": ["The bands, and so the gap, were made self-consistent with spin–orbit coupling, with no atom moved.", "The crystal has an inversion, which with time reversal keeps every level twofold, so no band's spins are split.", "Coordinates of k are in the reciprocal axes of the conventional cell.", "The remaining notes are on the crystal's structure and ground state.", "The gap in r²SCAN is typically 20 to 30% too narrow, by our tests."], "caution": "The crystal's structure or ground state is in some doubt; see the notes after the results.", "structure": {"cell": {"a": 9.132, "b": 8.376, "c": 7.603, "beta": 98.02}, "sites": [["Ba", "4i", 0.1923, 0, 0.165], ["Re", "4i", 0.3336, 0, 0.7373], ["O", "4i", 0.2244, 0, 0.5322], ["O", "4i", 0.4869, 0, 0.3087], ["O", "8j", 0.1753, 0.3274, 0.1371], ["F", "4i", 0.0824, 0, 0.8336]], "relaxed_in": "r²SCAN", "starting_structure": "a calculated one from the Alexandria database"}, "values": {"r²SCAN_gap_without_the_coupling_eV": 4.4, "r²SCAN_gap_with_the_coupling_eV": 4.35, "valence_top_at": "near k = (0.25, 0, −0.33)", "conduction_bottom_at": "zone-boundary point k = (0, 0, 0.5)", "valence_spin_splitting_meV": 0, "valence_spin_splitting_coefficient_α_eV_Å": 0, "conduction_spin_splitting_meV": 0, "conduction_spin_splitting_coefficient_α_eV_Å": 0}, "ground_state": {"method": "r²SCAN", "program": "dft", "energy_above_hull_meV_per_atom": 80, "magnetic_order": "none"}, "notes_on_the_results": {"notes": ["Without the coupling, neither edge is a threefold level that lies clear of the other bands, so no split-off energy is given.", "The remaining notes are on the crystal's structure and ground state.", "The crystal's relaxation moved far from the starting structure."]}, "run_times": {"this_property": ["r²SCAN+SOC single point with band energies (14 atoms, 32 k-points, with a search for the band edges over many further k-points): 19 s on 16 vCPUs (Intel Xeon)."]}}